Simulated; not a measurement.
{"formula": "Ca3Zn2Ga9", "space_group": "Immm", "property": "electric field gradients and quadrupole couplings", "method": {"name": "r²SCAN", "program": "dft", "known_error": "In our tests on 74 crystals, 83 quadrupole couplings of various elements lay typically 10% from the measured ones, and within 25% four times in five, though small ones can be far off."}, "notes": ["The gradients are for atoms at rest. Vzz is the tensor's principal value of largest size. A coupling is the size of eQVzz/h, for the isotope's tabulated quadrupole moment Q (Stone, IAEA, INDC(NDS)-0833, 2021). A site's number counts its element's sites in the structure's order."], "caution": "Some of these results are doubtful; see the notes after them.", "structure": {"cell": {"a": 4.279, "b": 9.83, "c": 12.688}, "sites": [["Ca", "2a", 0, 0, 0], ["Ca", "4i", 0, 0, 0.3109], ["Zn", "4h", 0, 0.2049, 0.5], ["Ga", "2d", 0.5, 0, 0.5], ["Ga", "8l", 0, 0.2783, 0.1438], ["Ga", "8l", 0, 0.3702, 0.341]], "relaxed_in": "r²SCAN", "starting_structure": "a calculated one from the Alexandria database"}, "values": {"sites": {"Ca1": {"Vzz_1e21_V_per_m2": 0.78, "asymmetry": 0.37, "isotope": "43Ca", "quadrupole_coupling_size_MHz": 0.773, "highest_NQR_line_MHz": 0.163}, "Ca2": {"Vzz_1e21_V_per_m2": 0.77, "asymmetry": 0.39, "isotope": "43Ca", "quadrupole_coupling_size_MHz": 0.757, "highest_NQR_line_MHz": 0.16}, "Zn": {"Vzz_1e21_V_per_m2": 1.33, "asymmetry": 0.24, "isotope": "67Zn", "quadrupole_coupling_size_MHz": 3.92, "highest_NQR_line_MHz": 1.16}, "Ga1": {"Vzz_1e21_V_per_m2": 2.63, "asymmetry": 0.89, "Vzz_axis": "along b", "isotope": "69Ga", "quadrupole_coupling_size_MHz": 10.9, "highest_NQR_line_MHz": 6.1}, "Ga2": {"Vzz_1e21_V_per_m2": 4.85, "asymmetry": 0.84, "Vzz_axis": "at 77° to its shortest bond (to Ga)", "isotope": "69Ga", "quadrupole_coupling_size_MHz": 20.1, "highest_NQR_line_MHz": 11.1}, "Ga3": {"Vzz_1e21_V_per_m2": -1.2, "asymmetry": 0.35, "Vzz_axis": "along a", "isotope": "69Ga", "quadrupole_coupling_size_MHz": 4.97, "highest_NQR_line_MHz": 2.53}}}, "ground_state": {"method": "r²SCAN", "program": "dft", "energy_above_hull_meV_per_atom": 50, "magnetic_order": "none"}, "notes_on_the_results": {"notes": ["At Ga1, a coarser mesh of k-points changes the gradient by 6%.", "By Löwdin's projections, Ga1's p orbital along the axis of Vzz holds 0.73 electrons, and the two across it 0.84 each on average; Ga2's p orbital along the axis of Vzz holds 0.69 electrons, and the two across it 0.79 each on average; Ga3's p orbital along the axis of Vzz holds 0.79 electrons, and the two across it 0.80 each on average. These counts move charge from anions to cations, so they compare only between sites with like neighbours, and to about 0.03 electron. In our tests an imbalance of under 0.2 electron followed the gradient poorly.", "At Ca1, Ca2 and Zn, a coarser mesh of k-points may change the gradient by up to a quarter, or by 0.04 × 10²¹ V/m² where it is small.", "Where the asymmetry is near 1, Vzz's sign and axis say little."]}, "run_times": {"this_property": ["r²SCAN single point with electric field gradients, 2 runs (14 atoms): 12 s (324 k-points) and 17 s (675 k-points) on 16 vCPUs (AMD EPYC).", "r²SCAN single point (14 atoms, 324 k-points): 16 s on 16 vCPUs (AMD EPYC).", "Together these used 12 vCPU-minutes."]}}